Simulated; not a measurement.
{"formula": "SrCoNbO5", "space_group": "C2/c", "property": "refractive index and optical absorption", "method": {"name": "r²SCAN+U by independent particles, moved to HSE06's gap, without excitons, local fields, phonons or spin–orbit coupling", "program": "dft", "known_error": "We have no test on magnets, and in our tests on 54 other crystals with direct gaps over 1.2 eV, it missed the refractive index measured below the gap by 3% on average."}, "notes": ["In a magnet one shift for all transitions is crude, and those within an ion's own shell, which colour many such crystals, are missing.", "The onsets share the error of HSE06's gap. In our tests on 44 magnetic insulators of 3d metals, HSE06 missed the measured gap, mostly an edge of absorption, by 0.7 eV on average, and was usually too wide.", "The remaining notes are on the crystal's structure and ground state.", "In our tests on oxides, the gap in r²SCAN with a U missed measured ones by 0.5 eV on average, and was about as often too wide as too narrow.", "r²SCAN+U can choose the wrong magnetic order, or give one to a crystal that really has none."], "structure": {"cell": {"a": 6.716, "b": 9.373, "c": 7.457, "beta": 112.06}, "sites": [["Sr", "4e", 0, 0.3293, 0.25], ["Co", "4e", 0, 0.6809, 0.25], ["Nb", "4a", 0, 0, 0], ["O", "4e", 0, 0.0634, 0.25], ["O", "8f", 0.0901, 0.1979, 0.5976], ["O", "8f", 0.1915, 0.4457, 0.9189]], "relaxed_in": "r²SCAN+U (U = 2.3 eV on Co)", "starting_structure": "a calculated one from the Alexandria database"}, "values": {"refractive_index_at_long_wavelengths": 2.14, "electronic_permittivity": 4.59, "refractive_index_at_589_nm": 2.25, "refractive_index_at_589_nm_by_polarisation": {"at 28° from c": 2.18, "along b": 2.28, "at 50° from a": 2.28}, "birefringence_at_long_wavelengths": 0.077, "birefringence_at_589_nm": 0.104, "abbe_number": 13, "onset_of_direct_absorption_at_1_per_μm_eV": 2.92, "onset_above_band_gap_eV": 0.1, "onset_of_direct_absorption_at_10_per_μm_eV": 3.55, "direct_absorption_at_589_nm_per_μm": 0, "efficiency_of_an_ideal_solar_cell_0.5_μm_thick_by_direct_absorption_percent": 4.8}, "ground_state": {"method": "r²SCAN+U", "program": "dft", "energy_above_hull_meV_per_atom": 82, "magnetic_order": "antiferromagnetic"}, "notes_on_the_results": {"notes": ["Every transition is moved up by 1.31 eV, which makes the least direct gap 2.91 eV, as in HSE06. The band gap in HSE06 is 2.82 eV, and without phonons nothing is absorbed between the two.", "The transition across r²SCAN+U's least direct gap is weak: its Kane energy 2|p|²/m is 0.01 eV, as a mean over polarisations. No transition at that point up to 3.0 eV higher has a mean Kane energy of 1 eV.", "Some polarisation reaches 1 per μm at 2.91 eV, and at 3.35 eV all of them do, a spread of 0.43 eV. The first polarisation lies at 38° from a and the last at 9° from c, 83° apart. In between, the strongest absorption falls back to 0.86 per μm, at 3.28 eV.", "Up to 10 eV, the mean ε₂, smoothed by 0.1 eV, has peaks of 0.38 at 3.0 eV, 3.6 at 4.5 eV, 4.1 at 5.4 eV and 5.4 at 6.5 eV.", "Sunlight (AM1.5G) offers 3.0 mA/cm² above the band gap of 2.82 eV, of which a film 500 nm thick on a mirror, with no reflection at its front, absorbs 2.1 by direct transitions. With only the radiative loss of a perfect absorber with that gap, a film's efficiency would be 4.8%."]}, "run_times": {"this_property": ["HSE06 single point with band energies (32 atoms, 20 k-points, bands at 9 k-points, spin-polarised): 2.2 min on 16 vCPUs (AMD EPYC).", "r²SCAN+U single point with independent-particle optics (32 atoms, 96 k-points, 48-point k-mesh for the optics, 294 bands, k·p interpolation between the k-points, spin-polarised): 2.9 min on 16 vCPUs (AMD EPYC).", "r²SCAN+U single point with independent-particle optics (32 atoms, 96 k-points, 1 k-point for the optics, 105 empty bands, spin-polarised): 80 s on 16 vCPUs (AMD EPYC).", "Together these used 1.7 vCPU-hours."]}}